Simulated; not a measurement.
{"series": "The Pd–Sc system: Hall coefficients", "what_changes": "the structure, and the share of Sc where the formulas differ", "about": "These values are gathered from the members' own records, and the series may have further members that aren't given here. A pair of members is compared in the methods that have both. The methods disagree on it if two put it in opposite orders, each by more than any stated margin, and it's otherwise too close to tell if one is within that margin. Signs are counted likewise. A percentage is null where the mean size is within the margin. Agreement between methods doesn't show that they're right.", "quantities": [{"quantity": "the mean weak-field Hall coefficient at 295 K, for equal mean free paths, in 1e-10 m³/C", "methods_and_checks": ["Plane-wave PAW DFT, on perfect crystals at zero pressure, some of which may really be disordered, or stable only at another pressure or temperature. The main method is r²SCAN. Every method takes the main one's 0 K lattice. The transport is semiclassical, and the scattering isn't calculated: all states are assumed to have equal paths. The mean is a third of the Hall tensor's trace, and is negative for electrons. Our Hall coefficients missed their lab check, which was fixed beforehand for equal paths. In 15 nonmagnetic compounds at room temperature, two of them silicides and none an aluminide, the main method's differed from the measured ones by a median 59%, with one sign wrong, and 5 of 14 elements' signs were wrong too. For equal times the compounds' differed by 57%, with no sign wrong. With the phonons' own scattering they differed by 39%, with no sign wrong, in the 14 that gave a value. Most of the measurements are of films or were read off figures, and three doubtful ones were left out. Other studies of three of our worst misses, which we looked for only afterwards, differ from those used by up to tenfold and lie nearer to ours, so these figures may overstate our errors up to twofold."], "members": [{"member": "ScPd3 (Pm-3m)", "r²SCAN": 2.78, "PBEsol": 2.62, "LAK": 2.64, "HSE06": 1.36, "r²SCAN with spin–orbit coupling": 2.62}, {"member": "ScPd (Pm-3m)", "note": "In HSE06 the program warned of a possible lower state, with a gap or unpaired spins, though true metals can get that warning too. None was searched for.", "r²SCAN": -0.466, "PBEsol": -0.605, "LAK": -0.4, "HSE06": -0.403, "r²SCAN with spin–orbit coupling": -0.422}, {"member": "Sc2Pd (Fd-3m)", "note": "It has a gap, or nearly one, in PBEsol, so it may be no metal. In HSE06 the program warned of a possible lower state, with a gap or unpaired spins, though true metals can get that warning too. None was searched for. In r²SCAN its bands' parts of the mean Hall coefficient for equal paths nearly cancel, so unequal scattering could change even its sign. In r²SCAN with spin–orbit coupling the Hall tensor's terms change sharply with energy, which our row of energies may not resolve, so at 295 K it may be 10% off or more. There's no value in PBEsol.", "r²SCAN": 0.981, "LAK": -0.252, "HSE06": 1.95, "r²SCAN with spin–orbit coupling": 11.5}], "agreement": {"margin": 0.05, "all methods": {"on_each_member's_sign": {"agree": 2, "disagree": 1}, "on_each_pair's_order": {"agree": 2, "disagree": 1}}, "LAK against r²SCAN": {"on_each_member's_sign": {"agree": 2, "disagree": 1}, "on_each_pair's_order": {"agree": 3, "disagree": 0}, "mean_difference": -0.436, "mean_absolute_difference_as_percent_of_the_mean_size": 34.0, "mean_absolute_difference_in_changes_between_members_as_percent_of_their_mean_size": 40.0}, "HSE06 against r²SCAN": {"on_each_member's_sign": {"agree": 3, "disagree": 0}, "on_each_pair's_order": {"agree": 2, "disagree": 1}, "mean_difference": -0.129, "mean_absolute_difference_as_percent_of_the_mean_size": 58.0, "mean_absolute_difference_in_changes_between_members_as_percent_of_their_mean_size": 73.6}, "r²SCAN with spin–orbit coupling against r²SCAN": {"on_each_member's_sign": {"agree": 3, "disagree": 0}, "on_each_pair's_order": {"agree": 2, "disagree": 1}, "mean_difference": 3.47, "mean_absolute_difference_as_percent_of_the_mean_size": 253.7, "mean_absolute_difference_in_changes_between_members_as_percent_of_their_mean_size": 329.0}, "PBEsol against r²SCAN": {"on_each_member's_sign": {"agree": 2, "disagree": 0}, "on_each_pair's_order": {"agree": 1, "disagree": 0}, "mean_difference": -0.149, "mean_absolute_difference_as_percent_of_the_mean_size": 9.2, "mean_absolute_difference_in_changes_between_members_as_percent_of_their_mean_size": 0.6}}}, {"quantity": "the mean weak-field Hall coefficient at 295 K, for equal relaxation times, in 1e-10 m³/C", "methods_and_checks": ["Plane-wave PAW DFT, on perfect crystals at zero pressure, some of which may really be disordered, or stable only at another pressure or temperature. The main method is r²SCAN. Every method takes the main one's 0 K lattice. The transport is semiclassical, and the scattering isn't calculated: all states are assumed to have equal times. The mean is a third of the Hall tensor's trace, and is negative for electrons. Our Hall coefficients missed their lab check, which was fixed beforehand for equal paths. In 15 nonmagnetic compounds at room temperature, two of them silicides and none an aluminide, the main method's differed from the measured ones by a median 59%, with one sign wrong, and 5 of 14 elements' signs were wrong too. For equal times the compounds' differed by 57%, with no sign wrong. With the phonons' own scattering they differed by 39%, with no sign wrong, in the 14 that gave a value. Most of the measurements are of films or were read off figures, and three doubtful ones were left out. Other studies of three of our worst misses, which we looked for only afterwards, differ from those used by up to tenfold and lie nearer to ours, so these figures may overstate our errors up to twofold."], "members": [{"member": "ScPd3 (Pm-3m)", "r²SCAN": 1.27, "PBEsol": 1.42, "LAK": 1.2, "HSE06": 0.842, "r²SCAN with spin–orbit coupling": 1.46}, {"member": "ScPd (Pm-3m)", "note": "In HSE06 the program warned of a possible lower state, with a gap or unpaired spins, though true metals can get that warning too. None was searched for.", "r²SCAN": -0.374, "PBEsol": -0.445, "LAK": -0.307, "HSE06": -0.329, "r²SCAN with spin–orbit coupling": -0.374}, {"member": "Sc2Pd (Fd-3m)", "note": "It has a gap, or nearly one, in PBEsol, so it may be no metal. In HSE06 the program warned of a possible lower state, with a gap or unpaired spins, though true metals can get that warning too. None was searched for. In r²SCAN its bands' parts of the mean Hall coefficient for equal paths nearly cancel, so unequal scattering could change even its sign. In r²SCAN with spin–orbit coupling the Hall tensor's terms change sharply with energy, which our row of energies may not resolve, so at 295 K it may be 10% off or more. There's no value in PBEsol.", "r²SCAN": 3.78, "LAK": 0.424, "HSE06": 4.35, "r²SCAN with spin–orbit coupling": 13.3}], "agreement": {"margin": 0.05, "all methods": {"on_each_member's_sign": {"agree": 3, "disagree": 0}, "on_each_pair's_order": {"agree": 2, "disagree": 1}}, "LAK against r²SCAN": {"on_each_member's_sign": {"agree": 3, "disagree": 0}, "on_each_pair's_order": {"agree": 2, "disagree": 1}, "mean_difference": -1.12, "mean_absolute_difference_as_percent_of_the_mean_size": 64.4, "mean_absolute_difference_in_changes_between_members_as_percent_of_their_mean_size": 82.4}, "HSE06 against r²SCAN": {"on_each_member's_sign": {"agree": 3, "disagree": 0}, "on_each_pair's_order": {"agree": 3, "disagree": 0}, "mean_difference": 0.0623, "mean_absolute_difference_as_percent_of_the_mean_size": 19.2, "mean_absolute_difference_in_changes_between_members_as_percent_of_their_mean_size": 24.0}, "r²SCAN with spin–orbit coupling against r²SCAN": {"on_each_member's_sign": {"agree": 3, "disagree": 0}, "on_each_pair's_order": {"agree": 3, "disagree": 0}, "mean_difference": 3.24, "mean_absolute_difference_as_percent_of_the_mean_size": 179.0, "mean_absolute_difference_in_changes_between_members_as_percent_of_their_mean_size": 229.2}, "PBEsol against r²SCAN": {"on_each_member's_sign": {"agree": 2, "disagree": 0}, "on_each_pair's_order": {"agree": 1, "disagree": 0}, "mean_difference": 0.0395, "mean_absolute_difference_as_percent_of_the_mean_size": 13.4, "mean_absolute_difference_in_changes_between_members_as_percent_of_their_mean_size": 13.4}}}, {"quantity": "the mean weak-field Hall coefficient at 295 K, for the phonons' own scattering, in 1e-10 m³/C", "methods_and_checks": ["Plane-wave PAW DFT, on perfect crystals at zero pressure, some of which may really be disordered, or stable only at another pressure or temperature. The main method is r²SCAN. The linearised Boltzmann equation was solved at 295 K, at each functional's own 0 K lattice and without spin–orbit coupling, with harmonic phonons and their couplings from density-functional perturbation theory. It leaves out thermal expansion, anharmonicity, defects and all other scattering. The mean is a third of the Hall tensor's trace, and is negative for electrons. Our Hall coefficients missed their lab check, which was fixed beforehand for equal paths. In 15 nonmagnetic compounds at room temperature, two of them silicides and none an aluminide, the main method's differed from the measured ones by a median 59%, with one sign wrong, and 5 of 14 elements' signs were wrong too. For equal times the compounds' differed by 57%, with no sign wrong. With the phonons' own scattering they differed by 39%, with no sign wrong, in the 14 that gave a value. Most of the measurements are of films or were read off figures, and three doubtful ones were left out. Other studies of three of our worst misses, which we looked for only afterwards, differ from those used by up to tenfold and lie nearer to ours, so these figures may overstate our errors up to twofold."], "members": [{"member": "ScPd3 (Pm-3m)", "r²SCAN": 0.329, "PBEsol": 0.558, "RPBE": 0.416}, {"member": "ScPd (Pm-3m)", "note": "In HSE06 the program warned of a possible lower state, with a gap or unpaired spins, though true metals can get that warning too. None was searched for. In RPBE the program warned that its phonons hadn't converged with their meshes.", "r²SCAN": -0.225, "PBEsol": -0.386, "RPBE": -0.348}], "agreement": {"margin": 0.05, "all methods": {"on_each_member's_sign": {"agree": 2, "disagree": 0}, "on_each_pair's_order": {"agree": 1, "disagree": 0}}, "PBEsol against r²SCAN": {"on_each_member's_sign": {"agree": 2, "disagree": 0}, "on_each_pair's_order": {"agree": 1, "disagree": 0}, "mean_difference": 0.034, "mean_absolute_difference_as_percent_of_the_mean_size": 70.4, "mean_absolute_difference_in_changes_between_members_as_percent_of_their_mean_size": 70.4}, "RPBE against r²SCAN": {"on_each_member's_sign": {"agree": 2, "disagree": 0}, "on_each_pair's_order": {"agree": 1, "disagree": 0}, "mean_difference": -0.018, "mean_absolute_difference_as_percent_of_the_mean_size": 37.9, "mean_absolute_difference_in_changes_between_members_as_percent_of_their_mean_size": 37.9}}}, {"quantity": "the transverse magnetoresistance at 295 K, in 10 T and for a path of 10 nm, in %", "methods_and_checks": ["Plane-wave PAW DFT, on perfect crystals at zero pressure, some of which may really be disordered, or stable only at another pressure or temperature. The main method is r²SCAN. Every method takes the main one's 0 K lattice. The transport is semiclassical, and the scattering isn't calculated: all states are assumed to have equal paths. It's a mean over three axes at right angles, and has no lab check."], "members": [{"member": "ScPd3 (Pm-3m)", "r²SCAN": 0.96, "PBEsol": 1.0, "LAK": 0.71, "HSE06": 0.27, "r²SCAN with spin–orbit coupling": 0.69}, {"member": "ScPd (Pm-3m)", "note": "In HSE06 the program warned of a possible lower state, with a gap or unpaired spins, though true metals can get that warning too. None was searched for.", "r²SCAN": 0.47, "PBEsol": 0.51, "LAK": 0.46, "HSE06": 0.46, "r²SCAN with spin–orbit coupling": 0.36}, {"member": "Sc2Pd (Fd-3m)", "note": "It has a gap, or nearly one, in PBEsol, so it may be no metal. In HSE06 the program warned of a possible lower state, with a gap or unpaired spins, though true metals can get that warning too. None was searched for. There's no value in PBEsol.", "r²SCAN": 2.0, "LAK": 1.6, "HSE06": 1.7, "r²SCAN with spin–orbit coupling": 1.3}], "agreement": {"margin": 0.01, "all methods": {"on_each_member's_sign": {"agree": 3, "disagree": 0}, "on_each_pair's_order": {"agree": 2, "disagree": 1}}, "LAK against r²SCAN": {"on_each_member's_sign": {"agree": 3, "disagree": 0}, "on_each_pair's_order": {"agree": 3, "disagree": 0}, "mean_difference": -0.22, "mean_absolute_difference_as_percent_of_the_mean_size": 19.2, "mean_absolute_difference_in_changes_between_members_as_percent_of_their_mean_size": 25.5}, "HSE06 against r²SCAN": {"on_each_member's_sign": {"agree": 3, "disagree": 0}, "on_each_pair's_order": {"agree": 2, "disagree": 1}, "mean_difference": -0.333, "mean_absolute_difference_as_percent_of_the_mean_size": 29.2, "mean_absolute_difference_in_changes_between_members_as_percent_of_their_mean_size": 44.4}, "r²SCAN with spin–orbit coupling against r²SCAN": {"on_each_member's_sign": {"agree": 3, "disagree": 0}, "on_each_pair's_order": {"agree": 3, "disagree": 0}, "mean_difference": -0.36, "mean_absolute_difference_as_percent_of_the_mean_size": 31.5, "mean_absolute_difference_in_changes_between_members_as_percent_of_their_mean_size": 38.6}, "PBEsol against r²SCAN": {"on_each_member's_sign": {"agree": 2, "disagree": 0}, "on_each_pair's_order": {"agree": 1, "disagree": 0}, "mean_difference": 0.04, "mean_absolute_difference_as_percent_of_the_mean_size": 5.6, "mean_absolute_difference_in_changes_between_members_as_percent_of_their_mean_size": 0.0}}}]}